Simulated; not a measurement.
{"formula": "AgCu2InF8", "space_group": "I-4", "property": "surface energy and band edges", "of": {"face": "(1 1 2)", "terminations": ["F, with 2 F at 0.41 Å beneath it as cut", "F, with F at 0.21 Å and F at 0.71 Å beneath it as cut"]}, "method": {"name": "r²SCAN on a slab", "program": "dft"}, "notes": ["The cut breaks 4.1 Ag–F (2.39 to 2.57 Å), 4.1 Cu–F (1.90 Å) and 4.1 In–F (2.14 to 2.26 Å) bonds per nm², for the two new faces together.", "The slab's two sides differ, so its energy and stress are their means, and any pair of numbers is in the order of the terminations.", "The slab is bare and stoichiometric. A learned potential (PET-OMat) chose its cut and starting positions, from which r²SCAN relaxed it, with its middle held.", "The remaining notes are on the crystal's structure and ground state.", "r²SCAN can choose the wrong magnetic order, or give one to a crystal that really has none."], "caution": "Some of these results are doubtful; see the notes after them.", "structure": {"cell": {"a": 5.406, "c": 10.274}, "sites": [["Ag", "2a", 0, 0, 0], ["Cu", "2b", 0, 0, 0.5], ["Cu", "2c", 0, 0.5, 0.25], ["In", "2d", 0, 0.5, 0.75], ["F", "8g", 0.1277, 0.3004, 0.5689], ["F", "8g", 0.1917, 0.7744, 0.1952]], "relaxed_in": "r²SCAN", "starting_structure": "a calculated one from the Alexandria database", "slab": {"atoms": 72, "thickness_A": 18.4, "surface_cell": {"a": 6.4, "b": 7.65, "gamma": 90.0}}}, "values": {"mean_surface_energy_J_per_m2": null, "ionisation_energy_eV": null, "electron_affinity_eV": null}, "ground_state": {"method": "r²SCAN", "program": "dft", "energy_above_hull_meV_per_atom": 87, "magnetic_order": "ferromagnetic", "kind_of_order_is_decided_in_this_method": false}, "notes_on_the_results": {"notes": ["More than 3.5 Å below the face, neighbouring atoms move 0.5 Å against each other as the slab relaxes, so it may no longer be a piece of this crystal. So its figures are unreliable, and none is given as a value.", "The remaining notes are on the crystal's structure and ground state.", "The magnetic order is undecided, since the lowest states are too close to rank with confidence.", "Without a U, the gap in r²SCAN of a compound with moments on an open d shell can be several times too narrow."], "on_the_method": {"known_error": "None applies, since it gives no value."}}, "run_times": {"this_property": ["The learned potential PET-OMat, first guess at the structure, which DFT may not use (12 atoms): 8 s on 4 vCPUs (AMD EPYC).", "The learned potential PET-OMat, screening and relaxations of candidate slabs, 4 runs (at most 96 atoms): from 1.7 min (1 face) to 8.4 min (12 faces) on 16 vCPUs (AMD EPYC), summing to 15 min.", "r²SCAN single point, 31 runs (spin-polarised): from 23 s (12 atoms, 216 k-points) to 31 min (120 atoms, 50 k-points, cell with vacuum) on 16 vCPUs, summing to 4.3 h.", "r²SCAN single point, 3 runs (12 atoms, spin-polarised): from 69 s (220 k-points) to 74 s (252 k-points) on 4 vCPUs (Intel Xeon), summing to 3.5 min.", "r²SCAN single point (144 atoms, 40 k-points, spin-polarised, cell with vacuum): 22 min on 32 vCPUs (Intel Xeon).", "r²SCAN relaxation in a fixed cell, 12 runs (spin-polarised, cell with vacuum): from 99 s (48 atoms, 12 k-points, 7 steps) to 29 min (108 atoms, 21 k-points, 14 steps) on 16 vCPUs, summing to 1.7 h.", "r²SCAN relaxation in a fixed cell (120 atoms, 28 k-points, spin-polarised, cell with vacuum, 14 steps): 47 min on 32 vCPUs (Intel Xeon).", "r²SCAN single point with band energies, 3 runs (spin-polarised, cell with vacuum): from 4.9 min (72 atoms, 20 k-points, bands at 20 k-points) to 44 min (120 atoms, 50 k-points, bands at 22 k-points) on 16 vCPUs (Intel Xeon), summing to 69 min.", "r²SCAN single point with band energies, 2 runs (12 atoms, bands at 1 k-point, spin-polarised): 11 s (4×4×4 k-mesh) and 18 s (128 k-points) on 4 vCPUs (Intel Xeon).", "HSE06 single point with band energies (12 atoms, 4×4×4 k-mesh, bands at 3 k-points, spin-polarised): 54 s on 16 vCPUs (AMD EPYC).", "Together these used 156 vCPU-hours.", "These runs were for 7 cuts of its faces together."]}}